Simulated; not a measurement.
{"what": "One He atom of 8 eV hits bare W(100), along the normal, as an ion from a plasma would", "aimed_at": "point 22 of an evenly scattered sequence", "series": "Other records change one of the energy, the projectile, the angle, the aim and the surface.", "method": "Born–Oppenheimer dynamics on r²SCAN forces from plane-wave PAW DFT in VASP, at a cutoff of 400 eV, with the PAW files W_sv_GW and He_GW, one k-point off Γ, Gaussian smearing of 0.2 eV and no dipole correction. Our script moved the atoms by velocity Verlet, with a varying time step. The slab was relaxed in r²SCAN, to forces of 0.04 eV/Å, and starts at rest, with no thermal or zero-point motion. The He arrives as a neutral atom with 8 eV far from the surface, and stands for an ion that has been neutralised on its way in. The atoms at the slab's back are on weak springs, with friction and a mass of at least 16 daltons, so that they take up the shock as a deep solid would. Atoms over 3.6 Å to the side of the first contact have a weaker friction, which takes up what would have spread sideways, unless the projectile has touched them or they're off their sites. Spin-polarised states are tried as atoms come loose, but only for H and for those with two or more unpaired electrons when free, and not always for fast ones, which can be taken out from 1 Å beyond a bond's length. If a trial's state is lower, and the atom or group that gains the moment is loose, that gets the difference back as motion, having been pulled back by too high a state. Otherwise the difference is lost. Whatever comes clear of the slab is taken out of the cell, and its energy is corrected for the rest of its way by calculating it and the slab apart. The run ends 60 fs after the last atom had 1 eV or was on its way out, or at a limit of time or steps. It goes on for up to 510 fs after the hardest collision while a halogen, or a projectile heavier than He, is driven in and most of the energy is potential, since it may then rebound. If a bond has changed, an atom other than H is over 2 Å from its place, or the slab has gained or lost an atom, it's then relaxed with its back held, which is a sudden quench.", "surface": "The slab was cut from the bulk crystal, with 7 atomic layers. The lowest 2 are held at the bulk's places. The cell is narrower than the usual one, in which the electrons converged too slowly. That should matter little, since He of this energy hardly moves W. For this impact it was thickened by 1.6 Å of its crystal. The cell is W₆₄, over 80 Å², and 11.1 Å thick. Here only 8 atoms count as its back, and the rest are free. In r²SCAN its top layer relaxed into the c(2×2) zigzag, with its atoms 0.28 Å to either side of their ideal places.", "known_errors": "This is one trajectory, and no yield or mean. The first collision changes smoothly with the aim and the energy, but what leaves and what damage stays can change wholly with a shift of a few tenths of an Å, as a real surface's vibrations would bring. The surface is undamaged, where one under a plasma is soon disordered. The electrons stay in their ground state, so an ion's neutralisation energy and any heating of the electrons are left out. The usual cells' sizes and frictions were tested with the learned potential NEP89 and a ZBL repulsion, on 780 impacts of Ar at 25 to 75 eV on 13 surfaces, against cells of about 800 to 1,500 atoms, which for the amorphous ones were wider but no deeper. The projectile's fate was the same in 97%, and the energy that it kept differed by a mean 0.4% of the impact's. Where either cell lost an atom off its top, both lost as many in about 70%. The counts of broken bonds differed by 28% of their mean. In r²SCAN this method passed our check against measured scattering and trapping of noble gases on Pt and W, which doesn't test damage or sputtering. For Xe of 4 to 14 eV on Pt(111), the 89 of 96 trajectories that left at the measured angles lost a mean 47% of their energy, against 53% measured at 800 K (Rettner, Barker and Bethune, Phys. Rev. Lett. 67, 2183 (1991), read off a later replot). Their mean error was 11% of the loss, and 34% of its larger changes, of which 94% had the right sign. That met the mark that we had set beforehand. Of He atoms of 8, 15 and 25 eV on W(100), in a narrower cell of 64 atoms with the c(2×2) reconstruction, 0 of 32, 4 of 32, 9 of 32 weren't reflected, which a thin slab and a short run overstate, against 1%, 6%, 20% measured (van Gorkum and Kornelsen, Radiat. Eff. 52, 25 (1980)). That met the mark that we had set beforehand.", "depths": "Depths count down from the host's top, which is the highest atom of its own elements in the slab at rest, outside any loose molecule, and are negative above that. Bonds are judged by distance.", "first_atoms_near_the_line_of_flight_in_r²SCAN": [{"atom": "W", "depth_Å": 0.0, "off_the_line_by_Å": 0.46, "bonded_to": "9 W", "its_shortest_bond_Å": 2.49, "Bader_charge_e": -0.11}, {"atom": "W", "depth_Å": 1.5, "off_the_line_by_Å": 1.8, "bonded_to": "13 W", "its_shortest_bond_Å": 2.49, "Bader_charge_e": 0.07}, {"atom": "W", "depth_Å": 3.1, "off_the_line_by_Å": 0.55, "bonded_to": "14 W", "its_shortest_bond_Å": 2.72, "Bader_charge_e": 0.02}, {"atom": "W", "depth_Å": 4.66, "off_the_line_by_Å": 1.78, "bonded_to": "14 W", "its_shortest_bond_Å": 2.71, "Bader_charge_e": 0.03}], "outcome_in_r²SCAN": "The He is reflected, and keeps 7.52 eV (94.0% of its energy). Nothing else leaves within 95 fs. No bond is left broken or new.", "the_trajectory_in_r²SCAN": {"fs": 95, "steps": 61, "the_projectile's_greatest_depth_Å": -1.13, "its_closest_approaches_Å": {"W": 1.25}, "what_came_clear": [{"what": "He", "through": "the top", "clear_after_fs": 32, "kinetic_energy_far_away_eV": 7.52, "degrees_from_the_normal": 39, "turned_by_degrees": 141, "cost_of_the_rest_of_its_way_when_taken_out_eV": -0.03}], "greatest_kinetic_energy_of_one_of_the_slab's_atoms_eV": {"W": {"in_the_trajectory": 0.46, "from_a_head-on_collision_of_two_free_atoms": 0.67}}, "where_the_energy_is_at_the_end_eV": {"the_motion_of_all_that_left": 7.52, "the_motion_of_all_that_stayed": 0.16, "potential_energy": 0.32, "taken_up_by_friction": 0.01, "lost_in_changes_of_electronic_state": 0.0, "lost_by_the_total's_error": -0.02}, "some_steps": {"columns": ["fs", "the projectile's depth, Å", "its kinetic energy, eV", "its nearest atom, Å", "the slab's kinetic energy, eV", "the potential energy, eV"], "rows": [[0.7, -3.47, 7.97, "W 3.50", 0.0, 0.02], [4.0, -2.82, 7.9, "W 2.86", 0.0, 0.09], [7.3, -2.17, 7.76, "W 2.22", 0.0, 0.24], [10.7, -1.52, 6.55, "W 1.59", 0.0, 1.43], [13.7, -1.14, 0.82, "W 1.25", 0.1, 7.15], [16.4, -1.26, 4.8, "W 1.47", 0.4, 2.78], [20.2, -1.75, 6.92, "W 2.15", 0.47, 0.65], [23.7, -2.24, 7.23, "W 2.82", 0.46, 0.35], [27.2, -2.74, 7.41, "W 3.26", 0.44, 0.17], [30.6, -3.25, 7.48, "W 3.71", 0.41, 0.12], [71.2, null, null, null, 0.13, 0.36]]}}, "the_hardest_collision": {"about": "The step with the greatest force on the projectile, before anything had left. Its potential energy counts from the slab at rest and the projectile far away, and is a single point in each method on r²SCAN's structures. ", "fs": 13.7, "depth_Å": -1.14, "nearest_atom": "W", "distance_Å": 1.25, "r²SCAN_force_eV_per_Å": 33.1, "the_projectile's_kinetic_energy_eV": 0.82, "potential_energy_eV": {"r²SCAN": 7.15, "r²SCAN+rVV10": 7.12, "PBEsol": 6.84, "RPBE": 7.5}, "the_methods'_spread": "0.66 eV, which is 8% of the impact's energy"}, "starting_structure": {"about": "36 atoms at and beneath the first contact, relaxed in r²SCAN. All places are in Cartesian Å, with x and y from the aim, and z from the host's top. The line of flight crosses x = y = 0 at z = 2.00.", "cell": [[0.0, 8.942, 0.0], [-8.942, -4.471, 0.0], [0.0, 0.0, 25.1]], "atoms": ["W 0.45 -0.02 0.00", "W -1.75 1.66 0.00", "W 2.72 1.66 0.00", "W -1.75 -2.82 0.00", "W 2.72 -2.81 0.00", "W -4.01 -0.02 0.00", "W 0.46 4.45 0.00", "W 4.93 -0.02 0.00", "W -1.76 -0.34 -1.50", "W 0.47 1.97 -1.50", "W 0.47 -2.50 -1.50", "W 2.71 -0.34 -1.50", "W -4.00 1.98 -1.50", "W -1.76 4.13 -1.50", "W -4.00 -2.49 -1.50", "W 2.71 4.13 -1.50", "W 0.47 -0.28 -3.10", "W -1.76 1.92 -3.10", "W -1.76 -2.55 -3.10", "W 2.71 1.92 -3.10", "W 2.71 -2.55 -3.10", "W -4.00 -0.28 -3.10", "W 0.47 4.19 -3.10", "W 4.94 -0.28 -3.10", "W -1.76 -0.30 -4.66", "W 0.47 1.94 -4.66", "W 0.47 -2.53 -4.66", "W 2.71 -0.29 -4.66", "W -4.00 1.94 -4.66", "W -1.76 4.17 -4.66", "W -4.00 -2.53 -4.66", "W 2.71 4.18 -4.66", "W 0.48 -0.29 -6.27", "W -1.76 1.94 -6.27", "W -1.76 -2.53 -6.27", "W 2.72 1.94 -6.27"]}, "run_times": ["r²SCAN relaxation in VASP, 3 runs (64 atoms): 2,251 to 3,655 s each on 32 vCPUs (AMD EPYC).", "single points of a free atom or molecule in VASP, in several spin states (r²SCAN) (1 atoms): 33 s on 16 vCPUs (AMD EPYC).", "a leg of a r²SCAN trajectory in VASP (65 atoms): 3,832 s on 32 vCPUs (AMD EPYC).", "single points in VASP (r²SCAN, r²SCAN+rVV10, PBEsol, RPBE), 2 runs (64 to 65 atoms): 1,148 to 1,292 s each on 32 vCPUs (AMD EPYC, Intel Xeon).", "single points of a free atom or molecule in VASP, in several spin states (r²SCAN, r²SCAN+rVV10, PBEsol, RPBE) (1 atoms): 79 s on 16 vCPUs (AMD EPYC).", "r²SCAN single point in VASP, with Bader's charges by critic2 (64 atoms): 726 s on 32 vCPUs (Intel Xeon)."]}